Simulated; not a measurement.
{"formula": "MgPd3Au12", "space_group": "P4/mmm", "property": "Mössbauer parameters", "of": {"nucleus": "197Au"}, "method": {"name": "r²SCAN", "program": "dft", "known_error": "Those of linear gold(I) were 11 to 38% too small, and those of square-planar gold(III) up to 1.9 mm/s off, most of all where the measured one is near zero."}, "notes": ["Spin–orbit coupling is left out, which can move the gradients at and beside Au. In our tests it moved some heavy elements' by next to nothing, and Bi's in Bi₂Se₃ by over half."], "caution": "Some of these results are doubtful; see the notes after them.", "values": {"sites": {"Au1": {"isomer_shift_mm_per_s": null, "quadrupole_splitting_mm_per_s": -1.1, "Vzz_1e21_V_per_m2": -10.3, "asymmetry": 0, "Vzz_axis": "along c"}, "Au2": {"isomer_shift_mm_per_s": null, "quadrupole_splitting_mm_per_s": 0.33, "Vzz_1e21_V_per_m2": 3.11, "asymmetry": 0, "Vzz_axis": "along c"}, "Au3": {"isomer_shift_mm_per_s": null, "quadrupole_splitting_mm_per_s": 0.41, "Vzz_1e21_V_per_m2": 3.82, "asymmetry": 0, "Vzz_axis": "along c"}, "Au4": {"isomer_shift_mm_per_s": null, "quadrupole_splitting_mm_per_s": -0.33, "Vzz_1e21_V_per_m2": -3.09, "asymmetry": 0.13, "Vzz_axis": "at right angles to c"}, "Au5": {"isomer_shift_mm_per_s": null, "quadrupole_splitting_mm_per_s": 0.33, "Vzz_1e21_V_per_m2": 3.11, "asymmetry": 0.01, "Vzz_axis": "at right angles to c"}}}, "structure": {"cell": {"a": 4.085, "c": 16.238}, "sites": [["Mg", "1a", 0, 0, 0], ["Pd", "1b", 0, 0, 0.5], ["Pd", "2g", 0, 0, 0.2514], ["Au", "1c", 0.5, 0.5, 0], ["Au", "1d", 0.5, 0.5, 0.5], ["Au", "2h", 0.5, 0.5, 0.2511], ["Au", "4i", 0, 0.5, 0.1259], ["Au", "4i", 0, 0.5, 0.3757]], "relaxed_in": "r²SCAN", "starting_structure": "a calculated one from the Alexandria database"}, "ground_state": {"method": "r²SCAN", "program": "dft", "energy_above_hull_meV_per_atom": 16, "magnetic_order": "none"}, "notes_on_the_results": {"notes": ["The parameters are for atoms at rest. Velocities are for the γ ray of 77.3 keV. The splitting has the sign of eQVzz, for the ground level's tabulated quadrupole moment Q of +547 mb (Stone, IAEA, INDC(NDS)-0833, 2021). A site's number counts its element's sites in the structure's order.", "At Au1 the isomer shift comes out as +1.18 mm/s.", "At Au1, a coarser mesh of k-points changes the quadrupole splitting by 0.07 mm/s.", "At Au2 the isomer shift comes out as −0.35 mm/s.", "At Au2, a coarser mesh of k-points changes the quadrupole splitting by 0.03 mm/s.", "At Au3 the isomer shift comes out as −0.32 mm/s.", "At Au3, a coarser mesh of k-points changes the quadrupole splitting by 0.03 mm/s.", "At Au4 the isomer shift comes out as +0.44 mm/s.", "At Au5 the isomer shift comes out as −0.34 mm/s.", "By Löwdin's projections in the DFT code, Au1's d orbitals hold 9.79 electrons, and dxy + dx²−y² − (dxz + dyz)/2 − dz² is +0.01, with z along the axis of Vzz; Au2's d orbitals hold 9.76 electrons, and dxy + dx²−y² − (dxz + dyz)/2 − dz² is +0.01, with z along the axis of Vzz; Au3's d orbitals hold 9.76 electrons, and dxy + dx²−y² − (dxz + dyz)/2 − dz² is +0.01, with z along the axis of Vzz. These counts move charge from anions to cations, so they compare only between sites with like neighbours, and to about 0.03 electron. A positive imbalance makes Vzz more positive, but uneven p orbitals, which aren't counted, often outweigh it.", "The isomer shift is against a source in Pt, from the density at the nucleus by a straight line that is fitted to the measured shifts of 12 sites. It misses those by nearly a fifth of their range, so the shift isn't given as a value."]}, "run_times": {"this_property": ["r²SCAN single point with electric field gradients (16 atoms, 676 k-points): 45 s on 4 vCPUs (Intel Xeon).", "r²SCAN single point with electric field gradients on a coarser k-mesh as a check (16 atoms, 324 k-points): 42 s on 4 vCPUs (Intel Xeon).", "r²SCAN single point (16 atoms, 768 k-points): 58 s on 16 vCPUs (Intel Xeon).", "Together these used 21 vCPU-minutes."]}}